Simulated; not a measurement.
{"series": "Exchange of hydroxide, oxide or water for H₃PO₄, to give Ta(V) with n × phosphate, at a net charge of 0", "what_changes": "the number of ligands, n", "about": "These values are gathered from the members' own records, and the series may have further members that aren't given here. A pair of members is compared in the methods that have both. The methods disagree on it if two put it in opposite orders, each by more than any stated margin, and it's otherwise too close to tell if one is within that margin. Signs are counted likewise. A percentage is null where the mean size is within the margin. Agreement between methods doesn't show that they're right.", "quantities": [{"quantity": "log₁₀ K of exchange, with 12 outer waters", "methods_and_checks": ["Single points in def2-TZVPD and SMD water, with any CCSD(T) in a local approximation (DLPNO) and near its basis limit, on B3LYP-D4's structures and vibrations of the lowest forms that a learned potential proposed, at 25 °C. Any CCSD(T) has ωB97M-V's outer waters. All methods share their arrangements, which scatter by about 6 kJ/mol a solute, so small differences between members may be chance. We found too few measured constants of this sort to check it. As a rough guide, this is the check of our binding constants. Against 553 binding constants that were measured, or follow from measured constants, ωB97M-V's values with 12 outer waters were 2.5 powers of ten off on average (50% of their mean size), with a mean error of +1.8.", {"for": ["n = 1"], "about": "The local approximation can err more for a metal's oxo ions than for other species. On seven such reactions it was within 0.04 eV of canonical CCSD(T) for four, and off by 1.0, 2.2 and 2.3 powers of ten for the rest, the last being for HMnO₄'s pKa with no outer waters, which it puts at −2.0 against the canonical −4.3 (about 50% off)."}], "members": [{"member": "n = 1", "note": "[TaO(OH)₃(H₂O)₂] + H₃PO₄ ⇌ [Ta(HPO₄)(OH)₃(H₂O)₂] + H₂O.", "ωB97M-V": 5.8, "PBE0-D3(BJ)": 5.8, "r²SCAN-D4": 4.6}, {"member": "n = 2", "note": "[Ta(HPO₄)(OH)₃(H₂O)₂] + H₃PO₄ ⇌ [Ta(H₂PO₄)₂(OH)₃(H₂O)] + H₂O.", "ωB97M-V": -1.2, "PBE0-D3(BJ)": -1.6, "r²SCAN-D4": -3.2}]}, {"quantity": "log₁₀ K of exchange, with no outer waters", "methods_and_checks": ["Single points in def2-TZVPD and SMD water, with any CCSD(T) in a local approximation (DLPNO) and near its basis limit, on B3LYP-D4's structures and vibrations of the lowest forms that a learned potential proposed, at 25 °C. Each species' form was chosen by ωB97M-V, allowing for outer waters, and so needn't be its lowest without them, or in another method. We found too few measured constants of this sort to check it. As a rough guide, this is the check of our binding constants. Against 553 binding constants that were measured, or follow from measured constants, ωB97M-V's values with no outer waters were 9.3 powers of ten off on average (185% of their mean size), with a mean error of +9.3.", {"for": ["n = 1"], "about": "The local approximation can err more for a metal's oxo ions than for other species. On seven such reactions it was within 0.04 eV of canonical CCSD(T) for four, and off by 1.0, 2.2 and 2.3 powers of ten for the rest, the last being for HMnO₄'s pKa with no outer waters, which it puts at −2.0 against the canonical −4.3 (about 50% off)."}], "members": [{"member": "n = 1", "note": "[TaO(OH)₃(H₂O)₂] + H₃PO₄ ⇌ [Ta(HPO₄)(OH)₃(H₂O)₂] + H₂O.", "ωB97M-V": 8.0, "PBE0-D3(BJ)": 8.8, "r²SCAN-D4": 8.7, "LC-ωPBE-D3(BJ)": 9.2}, {"member": "n = 2", "note": "[Ta(HPO₄)(OH)₃(H₂O)₂] + H₃PO₄ ⇌ [Ta(H₂PO₄)₂(OH)₃(H₂O)] + H₂O.", "ωB97M-V": 8.5, "PBE0-D3(BJ)": 9.1, "r²SCAN-D4": 8.2, "LC-ωPBE-D3(BJ)": 9.4}]}, {"quantity": "the product's shortest bond from the centre to that ligand, in Å", "methods_and_checks": ["B3LYP-D4 in C-PCM water, with no outer waters. Each species' form was chosen by ωB97M-V, allowing for outer waters, and so needn't be its lowest without them, or in another method."], "members": [{"member": "n = 1", "note": "In [Ta(HPO₄)(OH)₃(H₂O)₂].", "B3LYP-D4": 1.972}, {"member": "n = 2", "note": "In [Ta(H₂PO₄)₂(OH)₃(H₂O)].", "B3LYP-D4": 2.033}]}]}